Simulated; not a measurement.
{"formula": "VMn", "space_group": "Pm-3m", "property": "surface energy and work function", "of": {"face": "(1 0 0)", "terminations": ["Mn, with V at 1.49 Å beneath it as cut", "V, with Mn at 1.49 Å beneath it as cut"]}, "method": {"name": "r²SCAN on a slab", "program": "dft", "known_error": "In our r²SCAN tests on four faces of Fe and Ni, work functions were 0.25 to 1.0 eV too low, and Fe's mean surface energy matched measurement; other magnets' are untested."}, "notes": ["The slab was started in the crystal's magnetic order, and no other was tried at the face.", "The surface stress is rough: in our test on one face of a metal, it went from 0.8 to 1.9 N/m with the mesh and the thickness.", "The moments are sizes, for each element's outermost atoms, however deep those lie. Each is within a sphere whose radius is about 0.4 of its atom's shortest bond, so a change in that bond at the face changes the value by that alone.", "The cut breaks 45.2 V–Mn (2.58 Å), 11.3 Mn–Mn (2.97 Å) and 11.3 V–V (2.97 Å) bonds per nm², for the two new faces together.", "The slab's two sides differ, so its energy and stress are their means, and any pair of numbers is in the order of the terminations.", "The slab is bare and stoichiometric. A learned potential (PET-OMat) chose its cut and starting positions, from which r²SCAN relaxed it, with its middle held. A reconstruction may have been missed, and no other thickness was tried.", "The remaining notes are on the crystal's structure and ground state.", "r²SCAN can give a metal moments that are too large, or that the real one lacks, and can choose the wrong order.", "r²SCAN's large moments on V made several metals' volumes over 5% too large in our tests."], "caution": "The crystal's structure or ground state is in some doubt; see the notes after the results.", "structure": {"cell": {"a": 2.975}, "sites": [["V", "1a", 0, 0, 0], ["Mn", "1b", 0.5, 0.5, 0.5]], "relaxed_in": "r²SCAN", "starting_structure": "a measured one from the Crystallography Open Database", "slab": {"atoms": 10, "thickness_A": 14.9, "surface_cell": {"a": 2.98, "b": 2.98, "gamma": 90.0}}}, "values": {"mean_surface_energy_J_per_m2": 2.25, "work_function_eV": [3.81, 3.38], "mean_tensile_surface_stress_averaged_over_directions_N_per_m": 1.1, "outer_atoms_move_out_from_slab_middle_A": [{"Mn": 0.08}, {"V": -0.04}], "moment_within_spheres_of_topmost_atoms_μB": [{"Mn": 3.74, "V": 2.14}, {"Mn": 2.65, "V": 2.39}], "their_moment_within_spheres_in_the_crystal_μB": [{"Mn": 2.62, "V": 1.96}, {"Mn": 2.62, "V": 1.96}]}, "ground_state": {"method": "r²SCAN", "program": "dft", "energy_above_hull_meV_per_atom": 0, "magnetic_order": "ferrimagnetic"}, "notes_on_the_results": {"notes": ["The remaining notes are on the crystal's structure and ground state.", "Its volume ends 8% larger than in the measured structure from which it began, which is beyond the usual error.", "Learned potentials relaxed some other structures of this formula and put them higher, and DFT didn't calculate them, so one may still be lower."]}, "run_times": {"this_property": ["The learned potential PET-OMat, first guess at the structure, which DFT may not use (2 atoms): 17 s on 4 vCPUs (Intel Xeon).", "The learned potential PET-OMat, screening and relaxations of candidate slabs, 3 runs (at most 96 atoms): from 16 s (1 face) to 42 s (7 faces) on 16 vCPUs, summing to 77 s.", "r²SCAN relaxation in a fixed cell (14 atoms, 117 k-points, spin-polarised, cell with vacuum, 5 steps): 4 s on one H100 GPU.", "r²SCAN single point (14 atoms, 247 k-points, spin-polarised, cell with vacuum): 37 s on 16 vCPUs (AMD EPYC).", "r²SCAN single point, 3 runs (2 atoms, spin-polarised): from 16 s (7,942 k-points) to 70 s (6,422 k-points) on 4 vCPUs, summing to 2.4 min.", "r²SCAN relaxation in a fixed cell, 3 runs (spin-polarised, cell with vacuum): from 24 s (10 atoms, 169 k-points, 4 steps) to 52 s (28 atoms, 45 k-points, 5 steps) on 16 vCPUs (AMD EPYC), summing to 1.7 min.", "r²SCAN single point, 3 runs (spin-polarised, cell with vacuum): from 28 s (14 atoms, 169 k-points) to 80 s (28 atoms, 104 k-points) on 16 vCPUs (AMD EPYC), summing to 2.3 min.", "r²SCAN single point (4 atoms, 3,952 k-points, spin-polarised): 1.8 min on 4 vCPUs (AMD EPYC).", "Together these used 1.9 vCPU-hours and 4 s of an H100.", "These runs were for 4 cuts of its faces together."]}}